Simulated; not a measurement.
{"formula": "Na5Ho4Si4O16F", "space_group": "I-4", "property": "refractive index and optical absorption", "method": {"name": "r²SCAN by independent particles, moved to HSE06's gap, without excitons, local fields, phonons or spin–orbit coupling", "program": "our DFT code"}, "notes": ["The 4f electrons of Ho are held in the core, so every transition from or to them is missing, and the real crystal can absorb light below these onsets.", "The onsets share the error of HSE06's gap. In our tests on 19 crystals other than halides to which it gave over 6 eV, HSE06 missed the measured gap, mostly an edge of absorption, by 0.65 eV on average, and was usually too narrow.", "The remaining notes are on the crystal's structure and ground state.", "Ho is calculated as trivalent, with its 4f electrons held in the core, so their moment and levels are left out. Its PAW file is pslibrary's, regenerated with an added f projector that was set by agreement with VASP.", "The gap in r²SCAN is usually too narrow, but the 4f levels that are left out, above all Pr's and Tb's, can really lie inside a wide gap, and make the real one narrower still."], "values": {"refractive_index_at_long_wavelengths": 1.69, "electronic_permittivity": 2.87, "refractive_index_at_589_nm": 1.71, "birefringence_at_long_wavelengths": 0.006, "birefringence_at_589_nm": 0.006, "abbe_number": 64, "onset_of_direct_absorption_at_1_per_μm_eV": 7.04, "onset_above_band_gap_eV": 0.34, "onset_of_direct_absorption_at_10_per_μm_eV": 7.83, "direct_absorption_at_589_nm_per_μm": 0, "efficiency_of_an_ideal_solar_cell_0.5_μm_thick_by_direct_absorption_percent": 0.0}, "structure": {"cell": {"a": 11.491, "c": 5.382}, "sites": [["Na", "2a", 0, 0, 0], ["Na", "8g", 0.0892, 0.3947, 0.4903], ["Ho", "8g", 0.1153, 0.8182, 0.4757], ["Si", "8g", 0.1041, 0.2469, 0.9886], ["O", "8g", 0.0333, 0.2063, 0.7412], ["O", "8g", 0.0489, 0.1852, 0.2331], ["O", "8g", 0.1102, 0.3878, 0.0169], ["O", "8g", 0.2036, 0.7629, 0.0693], ["F", "2b", 0, 0, 0.5]], "relaxed_in": "r²SCAN", "starting_structure": "a calculated one from the Materials Project"}, "ground_state": {"method": "r²SCAN", "program": "our DFT code", "energy_above_hull_meV_per_atom": 0, "magnetic_order_without_4f_moments": "none"}, "notes_on_the_results": {"notes": ["Every transition is moved up by 1.01 eV, which makes the least direct gap 6.75 eV, as in HSE06. The band gap in HSE06 is 6.70 eV, and without phonons nothing is absorbed between the two.", "The transition across r²SCAN's least direct gap, at Γ, is forbidden or nearly so: its Kane energy 2|p|²/m is under 0.01 eV. The first transition at that point whose mean Kane energy is 1 eV or more lies 0.35 eV higher.", "Some polarisation reaches 1 per μm at 6.84 eV, and at 7.15 eV all of them do, a spread of 0.30 eV. By axis, it is first reached at 7.15 eV across c and 6.84 eV along c.", "Up to 14 eV, the mean ε₂, smoothed, has a peak of 3.8 at 10.0 eV."], "on_the_method": {"known_error": "We have no test with 4f electrons held in the core, and in our tests on 54 other crystals with direct gaps over 1.2 eV, it missed the refractive index measured below the gap by 3% on average."}}, "run_times": {"this_property": ["Our DFT code, HSE06 single point with band energies (30 atoms, 24 k-points, bands at 2 k-points): 2.0 min on 16 vCPUs (AMD EPYC).", "Our DFT code, r²SCAN single point with independent-particle optics, 2 runs (30 atoms, 48 k-points): 44 s (1 k-point for the optics, 77 empty bands) and 18 min (106 empty bands) on 4 vCPUs (AMD EPYC).", "Together these used 1.8 vCPU-hours."]}}